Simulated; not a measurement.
{"step": "SiHBr3* → SiBr3* + H*", "face": "ZrSi₂(021)", "about": "Part of a network of reactions for the thermal atomic layer deposition of ZrSi2 on itself. The slab was cut from the crystal at rev-vdW-DF2's lattice (a = 3.698, b = 14.789, c = 3.674 Å), and is 8.9 Å thick, with its lowest 56% of atoms held and Si outermost. In rev-vdW-DF2 it had the lowest surface energy, by only 2.8%, of 36 endings of 9 low-index faces that aren't polar, each in its smallest cell, at chemical potentials midway between those of the film's equilibria with its two neighbouring solids. In rev-vdW-DF2's tests of this slab with Cl, CO and an adatom, a finer k-mesh than the energies' moved an energy of adsorption by up to 0.02 eV (1.3%), a wider cell (where the site was the same) by 0.03 eV (2.3%), and more held layers by 0.10 eV (7.1%), where the percentages are of those energies' mean size. By rev-vdW-DF2's static energies this ending would take up more Si even at the film's Si-poor limit, so a lone fragment here binds to a face that would probably be partly covered.", "method": "Plane-wave PAW DFT in our DFT code. rev-vdW-DF2 made the structures and vibrations, from starts that learned potentials proposed, and r²SCAN+rVV10, optB88-vdW and RPBE are single points on those structures. optB88-vdW is close kin to rev-vdW-DF2, so their agreement shows little, and RPBE has no dispersion, so it binds large fragments too weakly. A star marks what is adsorbed. Each fragment is alone in its cell on a clean face, where a film that grows is crowded and rough. Energies are electronic, with no zero-point energy unless they say so. The slab is Zr18Si36, with its lowest 30 atoms held, in a cell of 0.92 nm² by 25 Å, with a dipole correction. Its k-mesh is 2×2 shifted for structures and 3×3 for energies, which are extrapolated from a Gaussian smearing of 0.2 eV. Each energy had a search for lower electronic states. rev-vdW-DF2's also tested for a magnet, and the other methods have spin only where it found one. Wavenumbers are with the slab held still, so by the reduced mass the stretch of a bond to one of its atoms is too low, by up to about half where that atom is much the lighter. Reactants and products are each at their lowest found, and apart, from runs that aren't among those timed here. For a metal complex that any cycle doses, a whole silane, H2, O2, O3 and N2O, that is only among the forms in which it lands from the gas. Free molecules and solids were relaxed in rev-vdW-DF2 too, in cells and meshes of their own, and each method has one cutoff for them and the slab. Atoms count as bonded within 1.22 times the sum of their covalent radii plus 0.1 Å, and hollows of different stacking aren't told apart.", "search": "The learned potential PET-MAD began 36 scans and 80 guesses with the bonds half made, and refined the lowest, which it also tried at 24 other places. Another learned potential climbed from 32 copies of the lowest tops. DFT tried 3 of the lowest paths, and a lower one may exist. Moves between sites and conformers are taken to be faster than the step. One calculator jumped between all these structures, which is the likely cause of any warning on its trajectory's energy.", "known_errors": ["Against 15 barriers of small molecules on Ru, Rh, Ir and NiAl, derived from measurements (three are those of functionals that match molecular beams, one of them RPBE), the mean absolute error was 0.41 eV (46% of the mean size) in rev-vdW-DF2, 0.50 (55%) in r²SCAN+rVV10, 0.35 (39%) in optB88-vdW and 0.16 (18%) in RPBE. On average rev-vdW-DF2 put the 7 from the gas 0.56 eV (77%) too low, the 5 splittings on the surface 0.29 eV (31%) too low and the 3 recombinations 0.28 eV (22%) too high. In rev-vdW-DF2, 29 differences between them of over 0.2 eV (0.87 on average) were 58% off, and 86% had the right sign. So rev-vdW-DF2 missed our pass mark (0.2 eV and 25%, with differences under 50% off and 85% right in sign). RPBE met it. Trends between faces are barely tested. No measured case had a halogen, a precursor or a large ligand, or was on Mo or a silicide.", "A random 162 steps were searched again on PET-MAD alone, about three times as hard and from another seed. In rev-vdW-DF2 its top was over 0.1 eV lower (about 14% of a typical barrier) in 24, and that much higher in 11. Only 10 of the lower ones were converged saddles that lead to the products, and those were at most 0.5 eV lower.", "As a test of the program alone, VASP made r²SCAN+rVV10 single points on the same structures for 1099 steps of smaller fragments without spin. Its barriers differed from our DFT code's by a mean 0.004 eV (0.6% of their mean size), and by at most 0.03."], "outcome": "The top is a saddle that was converged on DFT's forces, with a negative curvature along its mode. DFT relaxations from its two sides gave the structures before and after it. Those could stop at 0.05 eV/Å, so either may be a shelf and no true minimum.", "top_above_the_reactants_eV": {"rev-vdW-DF2": 0.09, "r²SCAN+rVV10": 0.14, "optB88-vdW": 0.13, "RPBE": 0.22, "range": "0.13 eV, 90% of their mean size (0.05 eV without RPBE)"}, "top_above_the_free_molecule_eV": {"rev-vdW-DF2": -0.4, "r²SCAN+rVV10": -0.35, "optB88-vdW": -0.46, "RPBE": 0.51, "range": "0.97 eV, 226% of their mean size (0.11 eV without RPBE)", "signs": "differ, but only by RPBE's"}, "reaction_energy_eV": {"rev-vdW-DF2": -1.35, "r²SCAN+rVV10": -1.5, "optB88-vdW": -1.27, "RPBE": -1.0, "range": "0.50 eV, 39% of their mean size (0.23 eV without RPBE)", "signs": "agree"}, "rates": {"about": "By transition-state theory, at kT/h over the highest in free energy of the top and the two sides, with no tunnelling, diffusion or count of equivalent paths. Where two fragments meet, a constant is per site, and is to be multiplied by both coverages. The adsorbate's atoms vibrate harmonically on a rigid slab, with imaginary modes and those under 50 cm⁻¹ raised to that, which understates the entropy of what is loosely bound.", "°C": [200, 300, 400], "forward": {"rev-vdW-DF2_zero_point_change_to_the_top_eV": -0.03, "rev-vdW-DF2_prefactor_over_the_top_at_300_°C_per_s": "2.1e+12", "log10_rate_constant_per_s": {"rev-vdW-DF2": [11.6, 11.8, 11.8], "r²SCAN+rVV10": [11.1, 11.4, 11.5], "optB88-vdW": [11.2, 11.4, 11.6], "RPBE": [10.3, 10.7, 10.9], "range": [1.3, 1.1, 0.9], "range_without_RPBE": [0.5, 0.4, 0.3]}}, "backward": {"rev-vdW-DF2_zero_point_change_to_the_top_eV": -0.01, "rev-vdW-DF2_prefactor_over_the_top_at_300_°C_per_s": "3.6e+12", "log10_rate_constant_per_s": {"rev-vdW-DF2": [-2.7, -0.1, 1.8], "r²SCAN+rVV10": [-4.9, -1.8, 0.3], "optB88-vdW": [-2.4, 0.3, 2.1], "RPBE": [-0.4, 1.9, 3.5], "range": [4.5, 3.7, 3.2], "range_without_RPBE": [2.5, 2.1, 1.8]}}, "from_the_gas": {"about": "Of an ideal gas that is trapped at every collision, and then either leaves or takes this step, on 15 sites a nm².", "collisions_per_site_and_s_at_10_Pa": [4900.0, 4500.0, 4100.0], "log10_chance_per_collision": {"rev-vdW-DF2": [-0.5, -1.0, -1.3], "r²SCAN+rVV10": [-0.9, -1.4, -1.7], "optB88-vdW": [-0.2, -0.6, -0.9], "RPBE": [-10.0, -8.9, -8.1], "range": [9.8, 8.3, 7.2], "range_without_RPBE": [0.7, 0.8, 0.8]}}}, "in_rev-vdW-DF2": {"apart": {"SiHBr3*": "H to 1 Zr", "SiBr3*": "Br to 1 Zr; Si to 1 Si", "H*": "H to 1 Si and 1 Zr"}, "along_the_path": {"before": {"eV_against_the_top_on_the_structures_mesh": -0.09, "parting_Si2–H3_Å": 1.5, "bonded": "H to 1 Zr"}, "top": {"eV_against_the_top_on_the_structures_mesh": 0.0, "parting_Si2–H3_Å": 1.58, "bonded": "Si to 1 Zr; H to 1 Zr"}, "after": {"eV_against_the_top_on_the_structures_mesh": -0.51, "parting_Si2–H3_Å": 2.41, "bonded": "Si to 1 Zr; H to 1 Si and 1 Zr"}}, "at_the_top": {"bonds_to_the_slab_Å": {"Si2–Zr(s)": [3.33], "H3–Zr(s)": [2.07]}, "own_bonds_Å": {"Br1–Si2": 2.23, "Si2–H3": 1.58, "Si2–Br4": 2.25, "Si2–Br5": 2.23}, "bader_charge_e": -0.22, "bader_charges_e": {"Br1": -0.64, "Si2": 2.3, "H3": -0.63, "Br4": -0.62, "Br5": -0.64}, "work_function_eV": {"clean": 4.95, "with_it": 5.01}, "d_band_centre_of_the_bonded_atoms_when_clean_eV": 1.3, "largest_move_of_a_slab_atom_Å": 0.12, "wavenumbers_cm-1": "128i 11 17 19 47 66 91 104 110 218 421 438 652 735 1697", "structure_Å": "Br1 0.00 0.00 3.12; Si2 -1.85 -0.93 2.30; H3 -1.30 -1.29 0.86; Br4 -3.59 0.28 3.05; Br5 -2.09 -2.99 3.11; Zr(s) -2.02 -0.82 -1.02"}}, "notes": ["SiHBr3* is taken as it lands from the gas, with no full bond from its Si to the slab. A form with one may be much lower, and may be the one in which it lands on another face.", "In RPBE the reactant lies above the free molecule at this structure, so that method's rates here mean little."], "run_times": ["a search for a fragment's poses with the learned potential PET-MAD (59 atoms): 338 s on 16 vCPUs (AMD EPYC).", "a search for a step's saddles with the learned potential PET-MAD (59 atoms): 2,027 s on 16 vCPUs (AMD EPYC).", "rev-vdW-DF2 search for a saddle and its ends in our DFT code, with the learned potential PET-MAD choosing the steps, 2 runs (59 atoms): 325 to 471 s each on 16 vCPUs (AMD EPYC, Intel Xeon).", "rev-vdW-DF2 relaxation of a slab in our DFT code (54 atoms): 18 s on 16 vCPUs (AMD EPYC).", "rev-vdW-DF2 single point on a slab in our DFT code, with a search for lower electronic states, 3 runs (54 to 59 atoms): 11 to 265 s each on 16 vCPUs (AMD EPYC, Intel Xeon).", "r²SCAN+rVV10 single point on a slab in our DFT code, with a search for lower electronic states, 2 runs (54 to 59 atoms): 57 to 105 s each on 16 vCPUs (AMD EPYC, Intel Xeon).", "optB88-vdW single point on a slab in our DFT code, with a search for lower electronic states, 2 runs (54 to 59 atoms): 43 to 50 s each on 16 vCPUs (Intel Xeon).", "RPBE single point on a slab in our DFT code, with a search for lower electronic states, 2 runs (54 to 59 atoms): 14 to 16 s each on 16 vCPUs (AMD EPYC).", "searches for saddles and their ends with a learned potential, and not DFT (59 atoms): 21 s on one shared H100.", "rev-vdW-DF2 force constants of an adsorbate by finite differences in our DFT code (59 atoms): 450 s on 16 vCPUs (Intel Xeon)."]}